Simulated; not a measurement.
{"property": "adsorption energy", "adsorbate": "Ni(iPr-amd)2", "adsorbate_name": "bis(N,N'-diisopropylacetamidinato)nickel", "adsorbate_formula": "C16H34N4Ni", "surface": "bare Cu(111)", "series": ["Adsorption of compounds of Ni on bare Cu(111), changing the ligands", "Adsorption of the compounds M(iPr-amd)2 on bare Cu(111), changing the central atom M", "Adsorption of Ni(iPr-amd)2 on the metals, nitrides and oxides that meet in selective deposition, changing the surface"], "definition": "The energy of the slab with one adsorbate, less those of the relaxed clean slab and the free adsorbate, so that a negative one means binding. It has no zero-point, thermal or spin–orbit term.", "method": "Plane-wave PAW DFT, with a dipole correction and Gaussian smearing of 0.2 eV, extrapolated to none. r²SCAN+rVV10 relaxed the slabs at a cutoff of 570 eV with a shifted 2×2 mesh, and their energies are single points with a shifted 3×3 mesh. rev-vdW-DF2 and vdW-DF2 each relaxed the lowest structure and its references again, with no search of its own (so a looser form may be lower in it) and with the slab scaled to its own lattice, at 510 eV (570 for vdW-DF2). The free adsorbate is in a box, at Γ with 0.01 eV of smearing, relaxed from a conformer that the learned potential OrbMol chose. The DFT code's cutoffs are the middle of a smooth edge, and its single points have its search for lower electronic states. Its runs with the adsorbate are spin-polarised, with a free moment.", "slab": "The slab was cut from the bulk crystal, with 4 atomic layers. The lowest 2 are held at the bulk's places. Its pattern was then repeated in a wider cell. Its cell has 108 Cu, and one adsorbate on one side, which is 0.67 per nm².", "search": "The learned potential PET-MAD with D3 and another learned potential proposed poses from 240 starts and 48 further moves. DFT took a few steps in 10 trials, and went on to relax 3. The search was for the whole molecule, and didn't look for its reactions, whose products may lie much lower. Starts were put in contact, so a barrier may lie between the gas and a structure here.", "known_errors": "Against 16 measured energies of NH₃ and small organic molecules on Cu, Ag, Au and Pt, r²SCAN+rVV10 failed our check. It missed them by 0.22 eV on average (31% of their mean), always binding too strongly, and changes between like cases by 0.22 eV (42%). The other methods' errors in the energies were 11% in rev-vdW-DF2, 34% in vdW-DF2 and 55% in RPBE (4 cases). None of those adsorbates had Ni. Against the RPA on its own structures, on Cu, Ru, Mo and TiN, r²SCAN+rVV10 bound molecules more strongly by 0.42 eV on average (44%, in 38 cases), and atoms and radicals by 0.45 eV (12%, in 17). rev-vdW-DF2 did so by 21% and 13%. In 70 random cases, two searches that were at least as thorough as this one differed by over 0.05 eV in five (by up to 1.2 eV, or about 50%), and in a sixth only one of them found a minimum with the molecule whole. So a lower structure is missed in a few per cent or more. In 25 cases, 1.3 to 2 times the area moved the energy by 0.02 eV on average (1%), and 0.19 at most. On ten metallic faces two more held layers moved CO's and O's energies by 0.06 eV on average (2%), and by 0.13 at most.", "adsorption_energy_eV": {"r²SCAN+rVV10": -2.23, "rev-vdW-DF2": -1.9, "vdW-DF2": -1.0}, "agreement": "The 3 functionals agree on the sign. They span 1.23 eV, or 55% of r²SCAN+rVV10's value.", "log10_of_the_desorption_rate_per_s": {"about": "Only an estimate, which takes the binding energy for the barrier. Its prefactor of 1e16 per second is assumed, and could be off by two or three powers of ten. Each 0.1 eV of error in the energy is about another, and r²SCAN+rVV10 mostly binds too strongly, so the true rate is probably higher, and may lie outside the range. A reaction may come first.", "150 °C": {"r²SCAN+rVV10": -11, "range_over_the_functionals": [-11, 4]}, "300 °C": {"r²SCAN+rVV10": -4, "range_over_the_functionals": [-4, 7]}}, "in_r²SCAN+rVV10": {"geometry": {"about": "A bond here is a distance within 0.4 Å of the sum of two covalent radii, or 0.3 Å with H.", "binding": "Its Ni is bonded to 1 Cu of the surface; 2 of its N are each bonded to 1 Cu of the surface.", "bonds_to_the_surface": {"adsorbate Ni (which had bonds to 4 N) to surface Cu": {"ang": [2.4], "bond_index_ICOBI": [0.23]}, "adsorbate N (which had bonds to 2 C and 1 Ni) to surface Cu": {"ang": [2.11, 2.13], "bond_index_ICOBI": [0.2, 0.19]}}, "height_of_its_lowest_N_over_the_outermost_Cu_ang": 2.31, "its_most_changed_bonds_free_and_adsorbed_ang": {"Ni–N": [[1.97, 2.251], [1.97, 2.233], [2.012, 2.053], [2.011, 2.042]], "C–N": [[1.318, 1.391], [1.318, 1.39], [1.442, 1.491], [1.442, 1.489]], "C–C": [[1.53, 1.514], [1.53, 1.517], [1.524, 1.511], [1.522, 1.53]]}, "largest_move_in_the_slab_but_for_H_ang": {"Cu": 0.31}, "shortest_distance_to_its_periodic_images_ang": 3.07}, "parts_of_the_energy_eV": {"straining_the_slab": 0.34, "straining_the_adsorbate": 1.64, "between_its_periodic_images_without_the_slab": -0.04, "joining_the_two_in_those_shapes": -4.17}, "rVV10's_term_within_the_whole_eV": -1.63, "bader_charges_e": {"net_on_the_adsorbate's_atoms": -0.3, "at_its_closest_bonds_before_and_after": {"adsorbate Ni (which had bonds to 4 N)": [1.12, 0.83], "adsorbate N (which had bonds to 2 C and 1 Ni)": [-1.3, -1.15], "surface Cu": [-0.03, -0.07]}}, "dipole_of_the_free_adsorbate_debye": 0.68, "work_function_clean_and_covered_eV": [4.94, 3.4], "d_band_centre_of_the_clean_site_from_the_fermi_level_eV": {"Cu": -2.6}, "moments_muB": {"free_adsorbate": 2.0, "clean_slab": 0.0, "slab_with_the_adsorbate": 1.34, "of_which_on_the_adsorbate_by_hirshfeld": 1.33}, "other_relaxed_structures": [{"binding": "Its Ni is bonded to 2 Cu of the surface; 2 of its N are each bonded to 1 Cu of the surface. Within the adsorbate 1 Ni–N bond opened.", "closest_bonds": ["adsorbate Ni (which had bonds to 4 N) to surface Cu, 2.54 Å", "adsorbate Ni (which had bonds to 4 N) to surface Cu, 2.57 Å"], "energy_from_the_same_zero_eV": -2.04}, {"binding": "Its H is near enough to the surface's Cu for a long or partial bond.", "closest_bonds": ["adsorbate H (which had bonds to 1 C) to surface Cu, 2.15 Å"], "moment_muB": 0.0, "energy_from_the_same_zero_eV": -1.68}], "structure": {"about": "In Å, from the slab's nearest atom, with z along the outward normal.", "cell_ang": [[13.081, 0.0, 0.0], [-6.541, 11.329, 0.0], [0.0, 0.0, 30.0]], "adsorbate": ["Ni -2.15 3.72 2.37", "C -4.96 1.63 5.03", "C -4.72 1.47 3.53", "C -3.95 0.19 3.28", "N -4.01 2.65 2.99", "C -4.65 3.77 2.87", "C -6.09 3.99 3.23", "N -3.88 4.80 2.34", "C -3.84 6.06 3.14", "C -3.35 5.77 4.56", "C -5.10 6.92 3.20", "H -4.01 1.75 5.55", "H -5.45 0.73 5.42", "H -5.59 2.49 5.26", "H -5.68 1.38 3.00", "H -4.57 -0.67 3.53", "H -3.65 0.10 2.23", "H -3.04 0.15 3.89", "H -6.53 4.74 2.56", "H -6.67 3.07 3.14", "H -6.19 4.36 4.25", "H -3.09 6.66 2.62", "H -2.40 5.23 4.54", "H -3.21 6.70 5.12", "H -4.08 5.16 5.10", "H -5.84 6.55 3.92", "H -4.83 7.93 3.50", "H -5.59 6.99 2.22", "C 0.60 6.19 4.83", "C 0.27 6.24 3.33", "C -0.62 7.45 3.09", "N -0.36 4.99 2.87", "C 0.36 3.90 2.83", "C 1.82 3.81 3.18", "N -0.34 2.77 2.43", "C -0.05 1.64 3.36", "C -0.71 1.93 4.71", "C -0.50 0.30 2.81", "H 1.01 7.14 5.14", "H -0.31 6.01 5.40", "H 1.32 5.41 5.08", "H 1.19 6.40 2.76", "H -1.03 7.44 2.07", "H -1.46 7.48 3.79", "H -0.04 8.37 3.20", "H 2.30 3.04 2.57", "H 2.33 4.75 3.01", "H 1.95 3.53 4.23", "H 1.03 1.57 3.51", "H -0.50 1.13 5.43", "H -1.79 2.01 4.59", "H -0.34 2.87 5.14", "H -1.49 0.37 2.36", "H 0.21 -0.07 2.06", "H -0.54 -0.46 3.60"], "nearest_atoms_of_the_slab": ["Cu 0.00 0.00 0.00", "Cu -4.34 5.05 0.30", "Cu -0.03 2.53 0.34", "Cu 0.01 7.59 -0.01", "Cu -4.38 -0.01 0.01", "Cu -2.19 3.78 -0.03", "Cu -6.56 6.30 0.01", "Cu -4.36 7.59 0.01", "Cu -2.18 6.33 -0.01", "Cu -2.21 1.27 0.00", "Cu 2.19 3.80 0.01", "Cu -6.57 3.79 0.01", "Cu -2.19 8.84 0.01", "Cu -0.01 5.08 0.04", "Cu 2.18 6.32 0.02", "Cu -2.19 -1.26 -0.01", "Cu -4.37 2.50 0.04", "Cu -6.55 8.82 0.00", "Cu 2.18 -1.24 0.02", "Cu 2.18 1.27 0.02", "Cu -6.56 1.27 0.03", "Cu 4.35 2.53 0.03", "Cu -8.73 5.05 0.03", "Cu -4.37 -2.51 0.02", "Cu -0.01 10.09 0.02", "Cu -8.73 7.56 0.03"]}}, "as_the_other_functionals_relaxed_it": {"rev-vdW-DF2": {"lattice_longer_by_percent": 1.3, "bond_from_its_Ni_to_Cu_ang": 2.41}, "vdW-DF2": {"lattice_longer_by_percent": 5.4, "bond_from_its_Ni_to_Cu_ang": 2.56}}, "orbital_levels_from_the_vacuum_eV": {"about": "An empty level within 1.2 eV of the vacuum is left out.", "r²SCAN+rVV10": {"free_adsorbate": {"highest_filled": -4.2, "lowest_empty": -2.34}}}, "runs_below": "They are those on the slab with its adsorbate, and any that ran out of memory. The references' had like inputs, and are left out with their warnings. The first steps were stopped after six on purpose, which the DFT code can call a failure.", "run_times": ["relaxations with a learned potential, and not DFT (163 atoms): 81 s on one shared H100.", "search for poses with the learned potential PET-MAD-S 1.6.0 and D3 (163 atoms): 3,586 s on 16 vCPUs (AMD EPYC).", "r²SCAN+rVV10 first steps from several poses in the DFT code, 3 runs (163 atoms): 2,688 to 5,848 s each on 16 vCPUs (AMD EPYC, Intel Xeon).", "r²SCAN+rVV10 relaxation, 3 runs (163 atoms): 397 to 2,550 s each on 16 vCPUs (AMD EPYC).", "r²SCAN+rVV10 single point, 2 runs (163 atoms): 923 to 1,553 s each on 32 vCPUs (Intel Xeon).", "r²SCAN+rVV10 single point (163 atoms): 576 s on 16 vCPUs (AMD EPYC).", "rev-vdW-DF2 relaxation (163 atoms): 2,173 s on 16 vCPUs (AMD EPYC).", "rev-vdW-DF2 single point (163 atoms): 538 s on 32 vCPUs (AMD EPYC).", "vdW-DF2 relaxation (163 atoms): 4,008 s on 16 vCPUs (AMD EPYC).", "vdW-DF2 single point (163 atoms): 660 s on 60 vCPUs (AMD EPYC)."]}